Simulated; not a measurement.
{"formula": "K3Na2TcO6", "space_group": "C2/m", "property": "electric field gradients and quadrupole couplings", "method": {"name": "r²SCAN", "program": "dft", "known_error": "In our tests on 74 crystals, 83 quadrupole couplings of various elements lay typically 10% from the measured ones, and within 25% four times in five, though small ones can be far off."}, "notes": ["The gradients are for atoms at rest. Vzz is the tensor's principal value of largest size. A coupling is the size of eQVzz/h, for the isotope's tabulated quadrupole moment Q (Stone, IAEA, INDC(NDS)-0833, 2021). A site's number counts its element's sites in the structure's order.", "The remaining notes are on the crystal's structure and ground state.", "The gap in r²SCAN is typically 20 to 30% too narrow, by our tests."], "structure": {"cell": {"a": 5.811, "b": 10.015, "c": 6.151, "beta": 108.11}, "sites": [["K", "2a", 0, 0, 0], ["K", "4g", 0, 0.3236, 0], ["Na", "4h", 0, 0.1659, 0.5], ["Tc", "2d", 0, 0.5, 0.5], ["O", "4i", 0.2971, 0, 0.6889], ["O", "8j", 0.1965, 0.3655, 0.6842]], "relaxed_in": "r²SCAN", "starting_structure": "a calculated one from the Alexandria database"}, "values": {"sites": {"K1": {"Vzz_1e21_V_per_m2": -6.33, "asymmetry": 0.19, "isotope": "39K", "quadrupole_coupling_size_MHz": 9.23, "highest_NQR_line_MHz": 4.64}, "K2": {"Vzz_1e21_V_per_m2": -4.64, "asymmetry": 0.19, "isotope": "39K", "quadrupole_coupling_size_MHz": 6.76, "highest_NQR_line_MHz": 3.4}, "Na": {"Vzz_1e21_V_per_m2": 1.06, "asymmetry": 0.18, "Vzz_axis": "at 64° to its shortest bond (to O)", "isotope": "23Na", "quadrupole_coupling_size_MHz": 2.67, "highest_NQR_line_MHz": 1.34}, "Tc": {"Vzz_1e21_V_per_m2": 0.83, "asymmetry": 0.12, "isotope": "99Tc", "quadrupole_coupling_size_MHz": 2.58, "highest_NQR_line_MHz": 0.43}, "O1": {"Vzz_1e21_V_per_m2": 2.38, "asymmetry": 0.02, "isotope": "17O", "quadrupole_coupling_size_MHz": 1.47, "highest_NQR_line_MHz": 0.442}, "O2": {"Vzz_1e21_V_per_m2": 2.56, "asymmetry": 0.06, "isotope": "17O", "quadrupole_coupling_size_MHz": 1.58, "highest_NQR_line_MHz": 0.474}}}, "ground_state": {"method": "r²SCAN", "program": "dft", "energy_above_hull_meV_per_atom": 10, "magnetic_order": "none"}, "run_times": {"this_property": ["r²SCAN single point with electric field gradients (12 atoms, 240 k-points): 30 s on 4 vCPUs (Intel Xeon)."]}}